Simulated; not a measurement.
{"formula": "CuRuI6", "space_group": "C2/m", "property": "Mössbauer parameters", "of": {"nucleus": "99Ru"}, "method": {"name": "r²SCAN+rVV10", "program": "dft", "known_error": "In our tests its isomer shifts missed 11 measured ones by 0.06 mm/s on average, of a range of 1.9."}, "notes": ["The hyperfine field rests on the calculated magnetic order, leaves out its orbital and dipolar parts, which can be as large, and isn't given as a value. In our tests on two oxides, with parallel spins, it was 0.9 and 2.9 times the measured one.", "The isomer shift is against Ru metal, from the density at the nucleus by a straight line that is fitted to the measured shifts of 11 sites. Four of those are complex ions, which we calculated in salts of our own choice. We haven't compared this nucleus's calculated couplings with measured ones.", "Spin–orbit coupling is left out, which can move the gradients at and beside I. In our tests it moved some heavy elements' by next to nothing, and Bi's in Bi₂Se₃ by over half.", "The gradients are those of the magnetic state, whose order, uneven filling of the orbitals or slight distortion can give a site a gradient or an asymmetry that the structure's symmetry forbids.", "The gradient at Ru depends on how its open d shell is filled, which spin–orbit coupling, left out here, can change. In our tests on four salts of Fe with nearly degenerate d orbitals, the splittings were mostly 1.6 to 3 times too large.", "The remaining notes are on the crystal's structure and ground state.", "The magnetic orders were compared without spin–orbit coupling, which is strong on Ru, and can change which is lowest.", "r²SCAN+U+rVV10 can choose the wrong magnetic order, or give one to a crystal that really has none."], "caution": "The crystal's structure or ground state is in some doubt; see the notes after the results.", "structure": {"cell": {"a": 6.912, "b": 11.74, "c": 6.366, "beta": 93.98}, "sites": [["Cu", "2a", 0, 0, 0], ["Ru", "2c", 0, 0, 0.5], ["I", "4i", 0.3176, 0, 0.7698], ["I", "8j", 0.162, 0.1625, 0.2713]], "relaxed_in": "r²SCAN+U+rVV10 (U = 3 eV on Cu)", "starting_structure": "a calculated one from the Alexandria database"}, "values": {"sites": {"Ru": {"isomer_shift_mm_per_s": -0.65, "quadrupole_coupling_mm_per_s": 0.66, "Vzz_1e21_V_per_m2": 8.49, "asymmetry": 0.1, "Vzz_axis": "along c", "contact_hyperfine_field_T": null}}}, "ground_state": {"method": "r²SCAN+U+rVV10", "program": "dft", "energy_above_hull_meV_per_atom": 85, "magnetic_order": "antiferromagnetic"}, "notes_on_the_results": {"notes": ["The parameters are for atoms at rest. Velocities are for the γ ray of 89.4 keV. They are calculated without the U, on the structure and in the magnetic order that r²SCAN+U+rVV10 gave. The coupling is eQVzz, for the excited level's tabulated quadrupole moment Q of +231 mb (Stone, IAEA, INDC(NDS)-0833, 2021).", "At Ru the calculation gives a contact hyperfine field of size 20.4 T.", "By Löwdin's projections, Ru's d orbitals hold 7.14 electrons, and dxy + dx²−y² − (dxz + dyz)/2 − dz² is +0.22, with z along the axis of Vzz. These counts move charge from anions to cations, so they compare only between sites with like neighbours, and to about 0.03 electron. A positive imbalance makes Vzz more positive, but uneven p orbitals, which aren't counted, often outweigh it.", "The remaining notes are on the crystal's structure and ground state.", "The crystal's relaxation moved far from the starting structure.", "The crystal comes out as a metal with its U, which suits insulators: a U favours moments, and an order of charges or orbitals that would open a gap can be missed."]}, "run_times": {"this_property": ["r²SCAN+rVV10 single point (16 atoms, 18 k-points, spin-polarised): 37 s on 4 vCPUs (Intel Xeon).", "r²SCAN+rVV10 single point (16 atoms, 168 k-points, spin-polarised): 56 s on 16 vCPUs (Intel Xeon).", "r²SCAN+rVV10 single point with electric field gradients, 2 runs (16 atoms, spin-polarised): 2.0 min (168 k-points) and 4.0 min (360 k-points) on 16 vCPUs (Intel Xeon).", "r²SCAN+rVV10 single point (16 atoms, 168 k-points, spin-polarised): 3.7 min on 16 vCPUs (Intel Xeon).", "Together these used 2.9 vCPU-hours."]}}